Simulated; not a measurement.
{"material": "amorphous Ga₀.₆Y₀.₄O₁.₅ on GaN", "family": "amorphous insulators on GaN and silicon carbide", "design": {"channel": "GaN", "host": "Ga", "guest": "Y", "share": 0.4, "nitrogen": 0}, "what": "one cell of amorphous Ga₀.₆Y₀.₄O₁.₅", "formula": "Ga26Y18O66", "method": "Quenched from the melt with the learned potential PET-MAD, which also gave the vibrations, and relaxed with its cell in r²SCAN (our DFT code). The gap with vibrations is from one snapshot, so its difference from the gap at rest is noisy. A gap is at Γ. It passes over one filled level for every 20 anions, and up to as many empty ones that are spread over fewer than ten atoms. The optical permittivity is from r²SCAN in VASP.", "check_against_measurements": {"summary": "Barriers for holes were compared with 18 photoemission values from three groups, mostly of simple oxides on GaN. A change of insulator within one group's values was 0.63 eV off, against 1.03 eV for predicting no change, but among the metal oxides alone it was hardly better than predicting no change. Barriers for electrons failed the same check (1.6 eV off, no better than no change), and oxynitrides, the interface's own dipole and the other properties are unchecked.", "properties": {"barrier for holes": {"bar": "missed, with an error in a change of 0.63 eV, where 0.5 was allowed and predicting no change gives 1.03", "least_change_taken_as_resolved": "0.65 eV"}}, "failed": {"barrier for electrons": "an error in a change of 1.63 eV, against a bar of 0.50 and 1.60 for predicting no change"}}, "known_limit": "Against 12 measured cases on GaN and SiC, ten of this method's conduction edges were within about 0.8 eV, as often high as low. MgO's was about 3 eV too low, and that of an oxide of Al and Ti 1.5 eV too high. So a change in the barrier for electrons between insulators was no better than predicting none.", "caveats": ["By our own rule, a cell is partly crystallised if its cations' strongest Bragg peak is over half a perfect crystal's. Glassy ones have 0.15 to 0.4 of it, and some lie between.", "The hybrid's gaps of these glasses can miss those of real films by about 2 eV either way. Silica's is 9.9 eV against a measured 8.9 (Afanas'ev and Stesmans, 2000), and MgO's barriers on GaN are 2.3 eV for holes and 0.1 for electrons, against a measured 1.2 and 2.8 (Supardan and colleagues, 2019)."], "quench_ps": 13.8, "partly_crystallised": false, "density_g_cm3": 5.009, "optical_permittivity_zz": 3.544, "gap_ev": {"r2scan": 3.467, "hse06": 4.566, "dielectric_dependent_pbe0": 5.617, "dielectric_dependent_pbe0_with_vibrations": 5.445}, "cations": {"Ga": {"anions_around": 4.308, "median_bond_angstrom": 1.875}, "Y": {"anions_around": 6.778, "median_bond_angstrom": 2.318}}, "largest_force_left_ev_angstrom": 0.05, "structure_from_learned_potential": {"lattice_angstrom": [[11.459, 0.0, 0.0], [0.0, 11.459, 0.0], [0.0, 0.0, 11.459]], "sites_fractional": [["O", 0.8312, 0.1753, 0.1584], ["O", 0.1069, 0.3898, 0.4183], ["O", 0.5226, 0.4132, 0.9258], ["Y", 0.9361, 0.4188, 0.4802], ["O", 0.3334, 0.6576, 0.8294], ["Ga", 0.5203, 0.9709, 0.9929], ["O", 0.5523, 0.2105, 0.4712], ["O", 0.016, 0.1678, 0.3114], ["O", 0.062, 0.2288, 0.6531], ["Y", 0.218, 0.5115, 0.522], ["O", 0.9803, 0.6987, 0.1999], ["Ga", 0.4258, 0.2423, 0.5776], ["O", 0.6919, 0.4605, 0.7747], ["O", 0.3279, 0.3294, 0.4807], ["Ga", 0.8456, 0.6208, 0.2345], ["O", 0.8151, 0.5135, 0.3483], ["Ga", 0.9993, 0.8476, 0.7792], ["Ga", 0.6863, 0.2976, 0.4781], ["Ga", 0.9407, 0.7054, 0.5256], ["Ga", 0.4433, 0.4396, 0.4172], ["Ga", 0.2693, 0.7657, 0.7201], ["O", 0.7272, 0.6171, 0.9468], ["O", 0.6074, 0.4344, 0.4279], ["Ga", 0.8566, 0.1365, 0.3163], ["O", 0.8714, 0.5026, 0.1247], ["O", 0.3867, 0.0842, 0.5846], ["O", 0.3105, 0.3597, 0.9384], ["O", 0.4764, 0.779, 0.2132], ["O", 0.5634, 0.6667, 0.7127], ["O", 0.6045, 0.6875, 0.4061], ["O", 0.4173, 0.3274, 0.281], ["Ga", 0.9337, 0.9482, 0.028], ["O", 0.2326, 0.8265, 0.0247], ["O", 0.8125, 0.0373, 0.9777], ["O", 0.2991, 0.1303, 0.8205], ["O", 0.2378, 0.9167, 0.7668], ["Ga", 0.3556, 0.6696, 0.2376], ["Y", 0.7609, 0.6494, 0.7477], ["Y", 0.589, 0.6797, 0.0755], ["O", 0.365, 0.6052, 0.0859], ["Y", 0.419, 0.4166, 0.1004], ["O", 0.2581, 0.7057, 0.562], ["O", 0.8019, 0.5969, 0.5666], ["O", 0.5956, 0.4943, 0.1349], ["O", 0.7624, 0.3382, 0.0006], ["Y", 0.7406, 0.3753, 0.1937], ["O", 0.015, 0.006, 0.7997], ["Ga", 0.3672, 0.0044, 0.7264], ["Y", 0.9338, 0.6296, 0.0028], ["O", 0.6108, 0.2228, 0.1898], ["O", 0.6964, 0.8654, 0.7351], ["O", 0.8261, 0.0614, 0.6376], ["O", 0.2313, 0.7646, 0.2734], ["Y", 0.34, 0.9298, 0.21], ["Ga", 0.0706, 0.0651, 0.2031], ["O", 0.0591, 0.8285, 0.4407], ["Y", 0.4669, 0.7184, 0.5308], ["Ga", 0.2139, 0.7964, 0.4326], ["Ga", 0.2637, 0.6803, 0.9764], ["O", 0.035, 0.5806, 0.5244], ["O", 0.8011, 0.2809, 0.3675], ["O", 0.1353, 0.5671, 0.962], ["Ga", 0.9563, 0.1265, 0.7029], ["Y", 0.4675, 0.2238, 0.8696], ["O", 0.5377, 0.8151, 0.9419], ["Y", 0.7079, 0.0535, 0.8048], ["O", 0.6136, 0.2135, 0.7376], ["O", 0.5062, 0.0032, 0.8125], ["O", 0.3758, 0.0197, 0.0411], ["Ga", 0.5459, 0.8217, 0.779], ["Ga", 0.6791, 0.4588, 0.9411], ["O", 0.2166, 0.3788, 0.1586], ["O", 0.4248, 0.526, 0.5684], ["Ga", 0.0879, 0.5728, 0.7909], ["O", 0.6014, 0.1198, 0.968], ["O", 0.3544, 0.8738, 0.4295], ["O", 0.0528, 0.0698, 0.0384], ["Ga", 0.7394, 0.3134, 0.736], ["Ga", 0.6991, 0.5721, 0.4466], ["Y", 0.7721, 0.9139, 0.5479], ["Ga", 0.5091, 0.1968, 0.305], ["Ga", 0.6926, 0.1045, 0.102], ["Ga", 0.9729, 0.8194, 0.3029], ["O", 0.4608, 0.0475, 0.3202], ["O", 0.9326, 0.5758, 0.8181], ["O", 0.7342, 0.7269, 0.186], ["Y", 0.4509, 0.5096, 0.7602], ["Ga", 0.1714, 0.4067, 0.0103], ["O", 0.3973, 0.3208, 0.712], ["O", 0.9038, 0.7959, 0.6566], ["Y", 0.2099, 0.996, 0.9375], ["O", 0.9483, 0.8177, 0.9373], ["O", 0.113, 0.7307, 0.7646], ["O", 0.847, 0.7776, 0.4053], ["O", 0.8495, 0.2137, 0.8049], ["Ga", 0.4555, 0.9911, 0.472], ["Y", 0.9139, 0.2235, 0.9825], ["O", 0.62, 0.9615, 0.1329], ["O", 0.4204, 0.8442, 0.674], ["O", 0.5865, 0.9034, 0.4914], ["Y", 0.2083, 0.2742, 0.3164], ["O", 0.0689, 0.321, 0.9243], ["O", 0.7765, 0.0099, 0.3671], ["Y", 0.1944, 0.2899, 0.7713], ["Y", 0.6505, 0.8595, 0.298], ["O", 0.3553, 0.5621, 0.3551], ["O", 0.9652, 0.9394, 0.195], ["O", 0.1841, 0.4762, 0.7107], ["O", 0.2215, 0.077, 0.2439], ["O", 0.7932, 0.3339, 0.5878]]}, "structure_after_r2scan": {"lattice_angstrom": [[11.451, 0.103, -0.26], [0.103, 11.263, 0.19], [-0.26, 0.19, 11.497]], "sites_fractional": [["O", 0.8318, 0.1723, 0.1592], ["O", 0.1216, 0.3869, 0.4205], ["O", 0.5147, 0.4068, 0.9282], ["Y", 0.9545, 0.3826, 0.4909], ["O", 0.336, 0.6561, 0.8273], ["Ga", 0.5195, 0.9728, 0.9885], ["O", 0.5639, 0.1946, 0.4686], ["O", 0.0223, 0.1626, 0.3128], ["O", 0.0327, 0.2513, 0.6418], ["Y", 0.2223, 0.5134, 0.5225], ["O", 0.9853, 0.6977, 0.2113], ["Ga", 0.45, 0.2432, 0.5958], ["O", 0.6741, 0.4669, 0.7831], ["O", 0.3469, 0.3264, 0.4849], ["Ga", 0.8551, 0.6162, 0.2477], ["O", 0.8216, 0.508, 0.3638], ["Ga", 0.0002, 0.8502, 0.7804], ["Ga", 0.6942, 0.2842, 0.4771], ["Ga", 0.919, 0.6795, 0.5436], ["Ga", 0.4465, 0.4389, 0.4183], ["Ga", 0.2652, 0.7651, 0.7131], ["O", 0.7293, 0.6183, 0.9545], ["O", 0.6093, 0.4246, 0.4199], ["Ga", 0.8658, 0.1234, 0.3152], ["O", 0.881, 0.4987, 0.1393], ["O", 0.3925, 0.088, 0.5797], ["O", 0.3048, 0.3387, 0.9469], ["O", 0.4777, 0.7785, 0.2076], ["O", 0.5598, 0.6737, 0.7167], ["O", 0.5989, 0.6816, 0.402], ["O", 0.4192, 0.323, 0.2798], ["Ga", 0.9348, 0.9466, 0.03], ["O", 0.2389, 0.8258, 0.016], ["O", 0.812, 0.0386, 0.973], ["O", 0.285, 0.1293, 0.8064], ["O", 0.2299, 0.9167, 0.7593], ["Ga", 0.3554, 0.6702, 0.2337], ["Y", 0.7544, 0.6581, 0.7604], ["Y", 0.5924, 0.6826, 0.0795], ["O", 0.3688, 0.6015, 0.0864], ["Y", 0.421, 0.4094, 0.1012], ["O", 0.2547, 0.7103, 0.555], ["O", 0.776, 0.6101, 0.5797], ["O", 0.6037, 0.4892, 0.1241], ["O", 0.7664, 0.3401, 0.006], ["Y", 0.7508, 0.3701, 0.1985], ["O", 0.0103, 0.0142, 0.793], ["Ga", 0.3565, 0.0058, 0.7169], ["Y", 0.9381, 0.6254, 0.0111], ["O", 0.6098, 0.226, 0.183], ["O", 0.6948, 0.8705, 0.7427], ["O", 0.8099, 0.0738, 0.6311], ["O", 0.2377, 0.7747, 0.2664], ["Y", 0.3484, 0.9354, 0.2039], ["Ga", 0.0761, 0.0595, 0.2069], ["O", 0.0779, 0.8796, 0.4192], ["Y", 0.4717, 0.7208, 0.5309], ["Ga", 0.2203, 0.8134, 0.423], ["Ga", 0.267, 0.677, 0.9701], ["O", 0.025, 0.5622, 0.5399], ["O", 0.8125, 0.2665, 0.3762], ["O", 0.1376, 0.564, 0.9609], ["Ga", 0.9383, 0.1391, 0.7008], ["Y", 0.448, 0.2209, 0.8755], ["O", 0.5356, 0.8164, 0.9403], ["Y", 0.6985, 0.0583, 0.8], ["O", 0.5924, 0.2261, 0.7121], ["O", 0.4986, 0.0096, 0.8087], ["O", 0.3766, 0.0315, 0.0303], ["Ga", 0.5414, 0.8278, 0.7784], ["Ga", 0.6694, 0.4598, 0.9532], ["O", 0.2158, 0.3797, 0.1591], ["O", 0.4331, 0.5273, 0.5677], ["Ga", 0.0817, 0.5715, 0.7905], ["O", 0.6021, 0.1244, 0.9601], ["O", 0.3662, 0.8772, 0.4252], ["O", 0.0554, 0.0668, 0.0392], ["Ga", 0.7228, 0.3263, 0.7304], ["Ga", 0.6972, 0.5623, 0.4474], ["Y", 0.7772, 0.9142, 0.5488], ["Ga", 0.5193, 0.1943, 0.3039], ["Ga", 0.6924, 0.1065, 0.0984], ["Ga", 0.9772, 0.8212, 0.3102], ["O", 0.4772, 0.0403, 0.3144], ["O", 0.9294, 0.5746, 0.8259], ["O", 0.7368, 0.7229, 0.1969], ["Y", 0.4554, 0.5098, 0.7597], ["Ga", 0.1688, 0.3979, 0.0093], ["O", 0.3823, 0.3247, 0.7167], ["O", 0.9019, 0.7928, 0.6617], ["Y", 0.2047, 0.9966, 0.93], ["O", 0.9551, 0.8176, 0.9383], ["O", 0.1119, 0.7299, 0.7633], ["O", 0.861, 0.7723, 0.4147], ["O", 0.8329, 0.2195, 0.8034], ["Ga", 0.4652, 0.9964, 0.4721], ["Y", 0.911, 0.2224, 0.9806], ["O", 0.6213, 0.961, 0.1289], ["O", 0.4139, 0.8487, 0.6698], ["O", 0.5935, 0.8976, 0.4965], ["Y", 0.2213, 0.2729, 0.3175], ["O", 0.0638, 0.3191, 0.9168], ["O", 0.7795, 0.0012, 0.3664], ["Y", 0.184, 0.2935, 0.7652], ["Y", 0.648, 0.8567, 0.3008], ["O", 0.3512, 0.5603, 0.3528], ["O", 0.9598, 0.9421, 0.1948], ["O", 0.1843, 0.4813, 0.713], ["O", 0.2291, 0.0811, 0.2414], ["O", 0.7854, 0.3481, 0.5893]]}, "run_times": ["r²SCAN and HSE06 on the channel's crystal in our DFT code (4 atoms): 11 s on 16 vCPUs (Intel Xeon).", "melt, quench and vibrations of the glass with PET-MAD, 6 runs (110 atoms): 1,584 to 2,793 s each on 4 vCPUs (AMD EPYC).", "r²SCAN relaxation of the glass in our DFT code, 6 runs (110 atoms): 148 to 642 s each on 16 vCPUs (AMD EPYC).", "levels of the glass in our DFT code, once with HSE06 and twice with dielectric-dependent PBE0, 6 runs (110 atoms): 291 to 576 s each on 16 vCPUs (AMD EPYC).", "melt and quench of the insulator on the channel with PET-MAD, 10 runs (297 atoms): 1,192 to 2,265 s each on 16 vCPUs (AMD EPYC, Intel Xeon).", "r²SCAN relaxation of the stack in our DFT code, 10 runs (387 atoms): 355 to 868 s each on 16 vCPUs (AMD EPYC)."]}